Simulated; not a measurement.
{"guest": "N", "face": "Mo(321)", "about": "N in place of Mo, from the face inwards. That bears on whether it gathers at the face of a growing film of Mo, or is buried in it. The face was cut from the crystal with a = 3.15 Å. It has narrow (110) terraces, between close-packed steps.", "method": "Plane-wave PAW DFT in VASP 6.6.1, with its usual datasets at 450 eV. rev-vdW-DF2 made the structures, from the proposals of the learned potential PET-MAD. RPBE, BEEF-vdW and r²SCAN+rVV10 are single points on those, with all lengths scaled to each one's own lattice. The face is an ideal one, in a small cell with no other defect, and energies are electronic unless they say otherwise. The slab is Mo39, 9.9 Å thick with its lowest 12 atoms held, in a cell of 0.56 nm² by 23.6 Å. Its k-mesh is 3×3 for structures and 4×5 shifted for energies, which are extrapolated from a Gaussian smearing of 0.2 eV, and have a dipole correction. The slab's runs have no spin, and each state was tested for a magnet from one start in rev-vdW-DF2. Against rev-vdW-DF2's, lengths are +0.9% in RPBE, +0.6% in BEEF-vdW, +0.0% in r²SCAN+rVV10. The guest is counted from NH3 less 3/2 H2, in the gas, and the atom that it replaces from solid Mo.", "search": "One Mo atom was replaced in each of 4 of its planes. At each site, PET-MAD relaxed 32 starts up to 1.5 Å off the site, and DFT the lowest one or two that stayed within 2.4 Å of it and left the other atoms on theirs. Any structure in which whole planes of the film had slid was set aside, even if lower, since these values are for the unfaulted film. The guest may be lower between the atoms, on top of the face, or where a neighbour has filled the site, none of which is sought here, and nor is any barrier.", "known_errors": ["Our check against measurements, mostly quoted ones, had only lone atoms in pure metals, with no halogen and only two on a lattice site. It added the interstitials' zero-point energies. For the deepest H's energy against the enthalpy of solution in the bulk, in 14 cases (H), rev-vdW-DF2 was off by a mean 0.11 eV (24% of their mean size), and by 21% in the changes between them, which met our mark. The first figure is 42% in RPBE, 52% in BEEF-vdW and 23% in r²SCAN+rVV10. For the face's state against the deepest, beside the enthalpy of segregation, in 15 cases (C, S, Si and H), rev-vdW-DF2 was off by a mean 0.29 eV (23% of their mean size), and by 56% in the changes between them, which missed our mark. The first figure is 25% in RPBE, 25% in BEEF-vdW and 30% in r²SCAN+rVV10. Those on a lattice site were off by 0.70 eV (50%) and 0.75 eV (79%), against measurements that we had marked beforehand as weak.", "In random samples, the differences between a case's states and tops moved by a mean 0.01 eV (1% of their mean size) and at most 0.10 eV, in 174 cases, with two more k-points each way in rev-vdW-DF2. Lone atoms' formation energies then moved by a mean 0.01 eV (1% of their mean size) and at most 0.14 eV, in 171 cases. The Bader charges' grid wasn't tested.", "Our DFT code, a second code with its own datasets, differed on the energies between states and tops by a mean 0.02 eV (1% of their mean size) and at most 0.14 eV, in 122 cases, and in r²SCAN+rVV10 by a mean 0.02 eV (1% of their mean size) and at most 0.15 eV, in 122 cases. It didn't repeat the formation energies.", "On lattice sites, a larger slab moved those differences in rev-vdW-DF2 by a mean 0.11 eV (13% of their mean size) and at most 0.53 eV, in 18 cases, and the formation energies by a mean 0.09 eV (5% of their mean size) and at most 0.59 eV, in 20 cases.", "Between the atoms, a larger slab moved those differences in rev-vdW-DF2 by a mean 0.08 eV (4% of their mean size) and at most 0.37 eV, in 9 cases, and the formation energies by a mean 0.05 eV (4% of their mean size) and at most 0.20 eV, in 9 cases.", "With three times the starts, on the same potential, 1 of 119 states and 1 of 15 tops were new or over 0.05 eV lower."], "sites": [{"site_under_the_outermost_atoms_Å": 0.0, "the_guest_lies": "beside or over the vacancy, rather than in it", "formation_energy_eV": {"rev-vdW-DF2": -0.46, "RPBE": -0.03, "BEEF-vdW": -0.27, "r²SCAN+rVV10": -0.37, "range": "0.43 eV, 152% of their mean size", "signs": "too near zero to tell"}, "energy_over_that_at_4.0_Å_eV": {"rev-vdW-DF2": -2.67, "RPBE": -2.75, "BEEF-vdW": -2.87, "r²SCAN+rVV10": -2.97, "range": "0.30 eV, 11% of their mean size", "signs": "agree"}, "in_rev-vdW-DF2": {"move_off_the_site_Å": 1.41, "height_over_the_clean_face's_outermost_atoms_Å": -0.17, "nearest_neighbours_Å": {"Mo": [2.03, 2.06, 2.07, 2.2]}, "bader_charge_e": -1.27, "largest_move_of_a_film_atom_Å": 0.3, "it_and_its_neighbours_Å": "N 0.00 0.00 -0.17; Mo -1.23 -1.51 -0.74; Mo 1.59 -1.16 -0.77; Mo -1.74 1.11 -0.08; Mo -0.05 0.69 -2.26"}}, {"site_under_the_outermost_atoms_Å": 0.7, "the_guest_lies": "beside or over the vacancy, rather than in it", "formation_energy_eV": {"rev-vdW-DF2": 0.35, "RPBE": 0.79, "BEEF-vdW": 0.54, "r²SCAN+rVV10": 0.6, "range": "0.44 eV, 77% of their mean size", "signs": "agree"}, "energy_over_that_at_4.0_Å_eV": {"rev-vdW-DF2": -1.86, "RPBE": -1.92, "BEEF-vdW": -2.05, "r²SCAN+rVV10": -2.01, "range": "0.19 eV, 10% of their mean size", "signs": "agree"}, "in_rev-vdW-DF2": {"move_off_the_site_Å": 1.27, "height_over_the_clean_face's_outermost_atoms_Å": -1.0, "nearest_neighbours_Å": {"Mo": [2.04, 2.05, 2.06, 2.19]}, "bader_charge_e": -1.26, "largest_move_of_a_film_atom_Å": 0.24, "it_and_its_neighbours_Å": "N 0.00 0.00 -1.00; Mo 1.56 -1.25 -1.41; Mo -1.17 -1.61 -1.49; Mo -1.77 1.04 -0.85; Mo -0.07 0.54 -3.12"}}, {"site_under_the_outermost_atoms_Å": 2.3, "the_guest_lies": "beside or over the vacancy, rather than in it", "formation_energy_eV": {"rev-vdW-DF2": 1.03, "RPBE": 1.63, "BEEF-vdW": 1.39, "r²SCAN+rVV10": 1.29, "range": "0.60 eV, 45% of their mean size", "signs": "agree"}, "energy_over_that_at_4.0_Å_eV": {"rev-vdW-DF2": -1.18, "RPBE": -1.08, "BEEF-vdW": -1.2, "r²SCAN+rVV10": -1.31, "range": "0.23 eV, 19% of their mean size", "signs": "agree"}, "in_rev-vdW-DF2": {"move_off_the_site_Å": 1.18, "height_over_the_clean_face's_outermost_atoms_Å": -3.31, "nearest_neighbours_Å": {"Mo": [2.05, 2.11, 2.14, 2.14, 2.14, 2.29]}, "bader_charge_e": -1.38, "largest_move_of_a_film_atom_Å": 1.48, "it_and_its_neighbours_Å": "N 0.00 0.00 -3.31; Mo -0.36 0.33 -1.32; Mo 1.25 -0.32 -4.98; Mo 0.18 -2.12 -3.07; Mo 0.21 2.04 -3.91; Mo -1.55 -0.28 -4.77; Mo 2.10 0.17 -2.41"}}, {"site_under_the_outermost_atoms_Å": 4.0, "the_guest_lies": "beside or over the vacancy, rather than in it", "formation_energy_eV": {"rev-vdW-DF2": 2.21, "RPBE": 2.72, "BEEF-vdW": 2.59, "r²SCAN+rVV10": 2.6, "range": "0.51 eV, 20% of their mean size", "signs": "agree"}, "in_rev-vdW-DF2": {"move_off_the_site_Å": 1.49, "height_over_the_clean_face's_outermost_atoms_Å": -2.85, "nearest_neighbours_Å": {"Mo": [2.03, 2.1, 2.1, 2.11, 2.11]}, "bader_charge_e": -1.3, "largest_move_of_a_film_atom_Å": 0.33, "it_and_its_neighbours_Å": "N 0.00 0.00 -2.85; Mo -1.12 0.27 -1.18; Mo 1.70 0.24 -1.63; Mo 0.01 2.08 -3.19; Mo -1.75 -0.22 -3.99; Mo -0.01 -2.06 -2.42"}}], "doubts": ["Some of these results are doubtful; see the notes after them."], "notes_on_the_results": {"doubts": ["The state at 0.0 Å isn't the lowest that was found. A structure with the guest over 2.4 Å from the site lies 0.27 eV lower, in rev-vdW-DF2 on the structures' mesh, and such structures weren't sought for themselves.", "The state at 0.7 Å isn't the lowest that was found. A structure with the guest over 2.4 Å from the site lies 0.10 eV lower, in rev-vdW-DF2 on the structures' mesh, and such structures weren't sought for themselves.", "The state at 2.3 Å has one of the film's atoms 1.5 Å off its site, so its energy includes that rearrangement."]}, "run_times": ["rev-vdW-DF2 single points on a crystal at several volumes in VASP (1 atoms): 353 s on 16 vCPUs (AMD EPYC).", "RPBE single points on a crystal at several volumes in VASP (1 atoms): 25 s on 16 vCPUs (AMD EPYC).", "BEEF-vdW single points on a crystal at several volumes in VASP (1 atoms): 420 s on 16 vCPUs (AMD EPYC).", "r²SCAN+rVV10 single points on a crystal at several volumes in VASP (1 atoms): 94 s on 16 vCPUs (AMD EPYC).", "a search with the learned potential PET-MAD, 5 runs (39 atoms): 22 to 49 s each on 16 vCPUs (AMD EPYC, Intel Xeon).", "rev-vdW-DF2 relaxation of a slab in VASP, with the learned potential PET-MAD choosing the steps, 13 runs (39 atoms): 560 to 1,487 s each on 16 vCPUs (AMD EPYC, Intel Xeon).", "rev-vdW-DF2 single point on a slab in VASP, with Bader's charges by critic2, 6 runs (39 atoms): 517 to 774 s each on 16 vCPUs (AMD EPYC, Intel Xeon).", "RPBE, BEEF-vdW and r²SCAN+rVV10 single points on a slab in VASP, 5 runs (39 atoms): 2,083 to 3,189 s each on 16 vCPUs (AMD EPYC, Intel Xeon).", "rev-vdW-DF2 test for spin in VASP, 5 runs (39 atoms): 1,044 to 5,243 s each on 16 vCPUs (AMD EPYC, Intel Xeon).", "rev-vdW-DF2 relaxation of a molecule, and its single points in four functionals, in VASP, 2 runs (2 to 4 atoms): 132 to 197 s each on 16 vCPUs (AMD EPYC, Intel Xeon)."]}